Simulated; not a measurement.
{"formula": "LaSiF7", "space_group": "P2_1/c", "property": "lattice thermal conductivity", "of": {"temperature_K": 600}, "method": {"name": "the phonons' Boltzmann equation with three-phonon, four-phonon and isotope scattering, and wave-like tunnelling between branches, on forces from r²SCAN", "program": "The DFT code, phono3py 4.13 and FourPhonon 1.3, with our own scripts for the force constants", "known_error": "In our tests near 300 K, some in PBEsol, crystals that were too anharmonic for this method or had imaginary modes came out at 0.3 to 4 times the measured value."}, "notes": ["The crystal is taken as perfectly ordered, and any mixing of its elements on one kind of site, as in a solid solution, would usually lower the conductivity, and greatly if their masses differ widely.", "An element's sites are numbered in the order in which the structure lists them.", "Wavevectors q are in the reciprocal axes of the conventional cell.", "The remaining notes are on the crystal's structure and ground state.", "The gap of a halide in r²SCAN is typically 25 to 35% too narrow, by our tests."], "caution": "Some of these results are doubtful; see the notes after them.", "structure": {"cell": {"a": 9.026, "b": 5.117, "c": 12.218, "beta": 120.07}, "sites": [["La", "4e", 0.1877, 0.2404, 0.2586], ["Si", "4e", 0.2824, 0.745, 0.0425], ["F", "4e", 0.0653, 0.7391, 0.9554], ["F", "4e", 0.052, 0.6788, 0.7208], ["F", "4e", 0.274, 0.5483, 0.1507], ["F", "4e", 0.274, 0.007, 0.1229], ["F", "4e", 0.2902, 0.0193, 0.4625], ["F", "4e", 0.2918, 0.5575, 0.4355], ["F", "4e", 0.5019, 0.2431, 0.3698]], "relaxed_in": "r²SCAN", "starting_structure": "a guess, made by putting other elements into a known structure and scaling its cell"}, "values": {"conductivity_W_per_m_K": null}, "ground_state": {"method": "r²SCAN", "program": "dft", "energy_above_hull_meV_per_atom": 0, "magnetic_order": "none"}, "notes_on_the_results": {"notes": ["The conductivity isn't settled, since at 600 K the calculated widths of its phonons are on average 9.5% of their frequencies, and we trust this perturbation theory only up to 8%. Without four-phonon scattering, whose calculated rates are unsure once they are so high, the mean width would be 4.4%. The fitted force constants give no imaginary phonon.", "The solution itself came to 1.10 W/(m K), as a mean over directions. That and the figures below may be far off, and count as no values. In our tests, crystals that were too anharmonic mostly came out at 0.4 to 0.9 times their measured conductivities, but CuI at 4 times. The force constants were fitted to the forces in 70 randomly displaced supercells, with Born charges found by perturbation theory with r²SCAN.", "By direction, the solution came to 1.10 W/(m K) along a, 1.09 along b and 1.18 along c, and its principal values are 1.03, 1.09 and 1.19. The lowest lies 11° from the normal to b and c.", "The heat capacity is 2.84 MJ/(m³ K). In displacements as large as classical thermal motion's, the cubic forces are 20% of the harmonic ones. The strongest bonds set that figure, which says little of a loosely held atom. Over all the modes, most of which carry little heat, the phonons' widths are on average 9.5% of their frequencies, and would be 4.4% without four-phonon scattering. Four-phonon collisions make 30% of the scattering of those that carry the heat.", "Half of the heat is carried by phonons below 46 cm⁻¹, and nine tenths below 507, in a spectrum that reaches 841 and whose widest gap runs from 562 to 685. Half is carried by free paths of over 5.2 nm, in modes that hold 0.53% of the heat capacity. Half is carried by phonons that are faster than 2.8 km/s, and half by those that live longer than 1.9 ps. These medians follow whichever modes still carry the heat, so more scattering can raise them.", "By frequency, in steps of 100 cm⁻¹ from zero, the shares of the heat are 76, 8, 2, 2, 1, 4, 0 and 6%, with 1% above 800. By branch, counted from the lowest at each wavevector, the first 6 carry 26, 26, 17, 1, 1 and 1%, and the other 102 together 28%.", "These are the 8 modes with the largest shares of the heat on this mesh of 135 wavevectors, each with its number of equivalent wavevectors, its frequency, speed and lifetime, and their joint share: branch 2 at q = (1/5, 0, 0), ×2, 23 cm⁻¹, 2.8 km/s, 12 ps, 3.8%; branch 3 at q = (1/5, 1/9, 0), ×4, 53 cm⁻¹, 4.6 km/s, 2.5 ps, 3.4%; branch 2 at q = (1/5, 1/9, −1/3), ×4, 32 cm⁻¹, 3.0 km/s, 5.5 ps, 3.4%; branch 1 at q = (1/5, 1/9, −1/3), ×4, 22 cm⁻¹, 3.2 km/s, 4.5 ps, 3.4%; branch 2 at q = (1/5, 1/9, 0), ×4, 37 cm⁻¹, 3.6 km/s, 3.6 ps, 3.1%; branch 3 at q = (0, 1/9, 0), ×2, 29 cm⁻¹, 4.0 km/s, 5.1 ps, 2.7%; branch 1 at q = (1/5, 0, −1/3), ×2, 24 cm⁻¹, 2.5 km/s, 8.9 ps, 2.5%; branch 3 at q = (1/5, 0, 0), ×2, 50 cm⁻¹, 5.3 km/s, 2.2 ps, 2.5%. The modes nearest Γ also stand for the longer waves that the mesh misses, so their shares, and those of the lowest frequencies, depend on the mesh. The four-phonon rates are sampled at random, so the lifetime and share of a mode that is scattered mostly that way can be far off.", "It would be 33% higher without four-phonon scattering, the same with one isotope of each element, and the same by relaxation times, which treat every collision as resisting the flow. Tunnelling between modes gives 47% of it, or 0.52 W/(m K), which is left out of the shares of the heat above. Our own correction for the longest sound waves, which phono3py's mesh samples poorly, gives 10% of the conductivity. In grains of 100 nm, whose walls scatter every phonon, it is 1.05 W/(m K), or 95% as much. That includes 0.52 W/(m K) of tunnelling, which was calculated again with the walls' scattering added to the modes' widths. Of the heat in those grains, tunnelling aside, half is carried below 47 cm⁻¹ and nine tenths below 515, and the lowest three branches carry 67%. With tunnelling, the conductivity within such a grain is 1.03 W/(m K) along a, 1.04 along b and 1.12 along c. Tunnelling isn't calculated again for the mean values without four-phonon scattering and with one isotope of each element, but is held at 0.52 W/(m K).", "By the fitted force constants, the lowest optical mode at Γ is 56 cm⁻¹, with 89% of its kinetic energy on F (28% on F7 and 17% on F5) and 10% on La; and the lowest mode of the waves that double the cell, at q = (1/2, 1/2, 0), is 32 cm⁻¹, with 58% of its kinetic energy on La and 37% on F (13% on F2). Under 40 cm⁻¹ the fit can be off by tens of cm⁻¹, and can hide a weak instability. A mode can be low because its atoms are heavy, so these shares needn't show which atom is held most loosely.", "At 600 K its phonons are strongly damped. Heat then also shifts their frequencies, which is left out, and can change the value by a third or more.", "A separate calculation of its harmonic spectrum, by frozen waves, found no imaginary mode at its own wavevectors.", "The remaining notes are on the crystal's structure and ground state.", "The crystal's relaxation moved far from the starting structure."]}, "run_times": {"this_property": ["Drawing of randomly displaced supercells: 3 s on 4 vCPUs (AMD EPYC).", "r²SCAN single point, 74 runs: from 13 s (108 atoms, 3 k-points) to 2.1 min (180 atoms, 6 k-points) on 16 vCPUs (Intel Xeon), summing to 42 min.", "r²SCAN DFPT permittivity and Born charges with their ground state (36 atoms, 24 k-points, further k-points of its own for the field's response): 41 s on 16 vCPUs (Intel Xeon).", "phono3py and FourPhonon, phonon Boltzmann transport with three-phonon scattering and randomly sampled four-phonon processes, after a fit of force constants to given forces (36 atoms, 135 three-phonon q-points): 14 min on 16 vCPUs (Intel Xeon).", "Together these used 15 vCPU-hours."]}}